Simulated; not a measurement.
{"formula": "Pt2CuZn4", "space_group": "P2_1/c", "property": "optical response and colour of a metal", "method": {"name": "r²SCAN", "program": "dft", "known_error": "In our tests on 21 metals, its reflectance near 633 nm missed the measured one by 4 percentage points in the median, but by 19 to 28 in copper, TiN and AuAl₂, and in an earlier test by 38 in VN."}, "notes": ["The spectrum is that of independent particles, without local fields or spin–orbit coupling. The free electrons' damping isn't calculated, but taken as 0.1 eV. The transitions between bands are smeared by 0.1 eV, and their lifetimes, which would smooth peaks and dips, are left out.", "A reflectance is a flat surface's at normal incidence, and the colour is that of its mirror reflection in daylight. They and ε are means over polarisations. The film is free-standing and has that mean ε, and the sunlight is AM1.5G. The sphere is far smaller than the wavelength, and a value for a range is a mean over photon energy.", "The lowest plasmon is taken as the first energy at which ε₁ rises through zero with an ε₂ under 2, or under 5 if that zero is sharp. The strongest peak of energy loss can lie far higher. Over 8 eV ε₁ often grazes zero, so the plasmon can be many eV wide, and another zero could have counted. Its energy hasn't been tested against measurement."], "structure": {"cell": {"a": 4.8, "b": 6.77, "c": 6.585, "beta": 93.43}, "sites": [["Pt", "4e", 0.338, 0.0158, 0.3119], ["Cu", "2a", 0, 0, 0], ["Zn", "4e", 0.1355, 0.142, 0.6576], ["Zn", "4e", 0.4349, 0.6901, 0.4978]], "relaxed_in": "r²SCAN", "starting_structure": "a calculated one from the Alexandria database"}, "values": {"unscreened_plasma_energy_of_free_electrons_eV": 6.06, "least_unscreened_plasma_energy_over_polarisations_eV": 4.63, "polarisation_of_plasmon_and_onset": "in the direction in which the crystal conducts best", "lowest_plasmon_eV": 14.75, "interband_onset_eV": null, "reflectance_percent": {"450 nm": 53, "550 nm": 59, "633 nm": 62, "650 nm": 64}, "permittivity_at_633_nm": {"ε1": -8.2, "ε2": 13}, "interband_ε2": {"0.5 eV": 54, "0.75 eV": 36, "1 eV": 22, "1.25 eV": 26, "1.5 eV": 21, "2 eV": 13, "3 eV": 11, "5 eV": 6.3}, "plasmonic_quality_−ε1/ε2_at_633_nm": 0.62, "colour_CIELAB": {"L*": 81, "a*": 1, "b*": 6, "C*": 6}, "sunlight_absorbed_by_an_opaque_piece_percent": 33, "daylight_through_a_10_nm_film_percent": 32, "width_of_hyperbolic_range_eV": 0.0, "absorption_of_a_small_sphere_in_water_um2_per_um3": {"400 to 700 nm": 20, "700 to 1350 nm": 4.5}, "mean_interband_ε2_from_800_to_2500_nm": 29}, "ground_state": {"method": "r²SCAN", "program": "dft", "energy_above_hull_meV_per_atom": 104, "magnetic_order": "none"}, "notes_on_the_results": {"notes": ["The free electrons' plasma energy is 6.06 eV (6.8 at 33° from a, 6.5 along b and 4.6 at 36° from c). The plasmon is given for light polarised in the direction in which the crystal conducts best. That polarisation's ε₁ first rises through zero at 7.76 eV, but with an ε₂ of 2.8 that is too damped to count as a plasmon. With such a loss a zero counts only if its width is under a fifth of its energy, and this one's width is 7.30 eV. The lowest zero that is sharp, or has little loss, is the plasmon at 14.75 eV.", "For light polarised in the direction in which the crystal conducts best, the ε₂ of the transitions between bands is already over 1 at 0.3 eV, the lowest energy that is looked at, so no onset is given. A clear window, in which it stays under 1 just above the plasmon, is looked for only where the plasmon lies under 5 eV.", "At 633 nm, by axis, ε is −12 + 13i along b, −11 + 14i at 38° from a and −1.0 + 13i at 42° from c. Depending on the polarisation, the reflectance runs from 49 to 70%, a contrast of 21 points.", "The absorption of a small sphere of it in water has no strong, clear peak between 0.5 and 5 eV, but rises to 79 μm² per μm³ by 5 eV. The sphere's plasmon needs ε₁ near −3.5 and a small ε₂.", "From 3.12 eV to 4.00 eV, ε₁ is negative for one polarisation and positive for another, and that is the widest of several such stretches. But to count as hyperbolic it has to be larger in size than ε₂ in both, and no such range is 0.05 eV wide. Within that stretch it comes nearest at 3.60 eV, where ε is −5.9 + 7.9i along b and 2.1 + 10i at 41° from c."]}, "run_times": {"this_property": ["r²SCAN single point with independent-particle optics (14 atoms, 280 k-points, 140-point k-mesh for the optics, 191 bands, k·p interpolation between the k-points): 2.0 min on 16 vCPUs (Intel Xeon)."]}}